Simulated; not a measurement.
{"formula": "LaYCrN4", "space_group": "P2_1/m", "property": "Seebeck coefficient against doping and temperature", "of": {"carriers": "holes"}, "method": {"name": "Boltzmann equation at a constant relaxation time, on r²SCAN's bands with spin–orbit coupling", "program": "The DFT code and BoltzTraP2 26.3.1", "known_error": "In our only tests with gaps over 1 eV in r²SCAN, on three oxides and TiCoSb, whose gaps reach 2.2 eV, it fell short of all 14 measured coefficients, typically by a third."}, "notes": ["BoltzTraP2 interpolated the bands from 222 k-points that symmetry leaves distinct, and misses further points near the edges by about 1 meV.", "Each mass is that of one parabolic band with as many holes and the same conductivity or Seebeck coefficient.", "The values without an axis are for grains of all orientations side by side. In so low a symmetry the axes are the conductivity's principal ones, which are found anew at each doping and temperature.", "While one sign of carrier conducts, the coefficient depends on how the relaxation time changes with energy, and not on its length. The second set of values has scattering in proportion to the density of states, which in doped crystals missed measurements by more, nearly always falling short, and sometimes had the wrong sign.", "The highest power factor is sought among the dopings of 10¹⁷ to 10²¹ per cm³ that give the coefficient the carriers' own sign, and leave the Fermi level within 0.5 eV of the gap.", "Doping only moves the Fermi level in the static crystal's bands, which is crude at 10²¹ per cm³. Phonon drag and polarons are left out, and whether the crystal can be so doped or so heated isn't calculated.", "The remaining notes are on the crystal's structure and ground state.", "The gap in r²SCAN is typically 20 to 30% too narrow, by our tests."], "caution": "Some of these results are doubtful; see the notes after them.", "structure": {"cell": {"a": 5.566, "b": 5.528, "c": 6.913, "beta": 108.19}, "sites": [["La", "2e", 0.218, 0.25, 0.4316], ["Y", "2e", 0.2937, 0.25, 0.9618], ["Cr", "2e", 0.7397, 0.25, 0.8119], ["N", "2e", 0.9143, 0.25, 0.0602], ["N", "2e", 0.9383, 0.25, 0.6618], ["N", "4f", 0.4651, 0.5067, 0.2418]], "relaxed_in": "r²SCAN", "starting_structure": "a calculated one from the Alexandria database"}, "values": {"net_doping_per_cm3": [1e+18, 1e+19, 1e+20, 1e+21], "seebeck_coefficient_microvolt_per_K": {"300 K": [612, 414, 221, 67], "600 K": [689, 491, 294, 108], "900 K": [728, 530, 333, 140]}, "seebeck_coefficient_with_scattering_by_density_of_states_microvolt_per_K": {"300 K": [569, 371, 179, 37], "600 K": [646, 448, 251, 74], "900 K": [688, 490, 293, 102]}, "seebeck_coefficient_by_axis_microvolt_per_K": {"best conducting": {"300 K": [613, 415, 222, 73], "600 K": [694, 496, 299, 113], "900 K": [731, 533, 335, 140]}, "second": {"300 K": [606, 408, 214, 48], "600 K": [672, 474, 277, 84], "900 K": [710, 513, 315, 121]}, "third": {"300 K": [615, 416, 216, 24], "600 K": [664, 466, 267, 78], "900 K": [725, 530, 333, 169]}}, "conductivity_over_relaxation_time_1e18_per_ohm_m_s": {"300 K": [0.017, 0.17, 1.7, 14], "600 K": [0.015, 0.15, 1.4, 12], "900 K": [0.012, 0.12, 1.2, 9.9]}, "conductivity_over_relaxation_time_by_axis_1e18_per_ohm_m_s": {"best conducting": {"300 K": [0.039, 0.39, 3.9, 34], "600 K": [0.035, 0.34, 3.4, 30], "900 K": [0.029, 0.29, 2.8, 25]}, "second": {"300 K": [0.0077, 0.077, 0.75, 5.6], "600 K": [0.006, 0.06, 0.58, 4.4], "900 K": [0.0045, 0.045, 0.44, 3.4]}, "third": {"300 K": [0.0042, 0.042, 0.42, 2.6], "600 K": [0.0032, 0.032, 0.31, 2.0], "900 K": [0.0024, 0.024, 0.23, 1.8]}}, "undoped_seebeck_coefficient_microvolt_per_K": {"900 K": -131}, "undoped_seebeck_coefficient_with_scattering_by_density_of_states_microvolt_per_K": {"900 K": -257}, "undoped_seebeck_coefficient_by_axis_microvolt_per_K": {"best conducting": {"900 K": 130}, "second": {"900 K": -744}, "third": {"900 K": -324}}, "undoped_conductivity_over_relaxation_time_1e18_per_ohm_m_s": {"900 K": 0.00038}, "undoped_conductivity_over_relaxation_time_by_axis_1e18_per_ohm_m_s": {"best conducting": {"900 K": 0.00073}, "second": {"900 K": 0.00026}, "third": {"900 K": 0.00015}}, "undoped_carriers_of_each_sign_per_cm3": {"900 K": 1.4e+16}, "fermi_level_below_the_valence_band_top_eV": {"300 K": [-0.12, -0.06, 0.0, 0.12], "600 K": [-0.3, -0.18, -0.06, 0.1], "900 K": [-0.5, -0.32, -0.14, 0.07]}, "conductivity_mass_in_electron_masses": {"300 K": [1.6, 1.7, 1.7, 2.0], "600 K": [1.9, 1.9, 2.0, 2.3], "900 K": [2.4, 2.4, 2.4, 2.8]}, "seebeck_mass_in_electron_masses": {"300 K": [2.5, 2.5, 2.5, 2.3], "600 K": [2.3, 2.3, 2.3, 2.0], "900 K": [2.1, 2.1, 2.0, 1.8]}, "highest_power_factor_over_relaxation_time_1e10_W_per_m_K2_s": {"300 K": 9.2, "600 K": 17, "900 K": 21}, "doping_at_that_power_factor_per_cm3": {"300 K": 2e+20, "600 K": 4e+20, "900 K": 6e+20}, "seebeck_coefficient_at_that_power_factor_microvolt_per_K": {"300 K": 153, "600 K": 173, "900 K": 187}, "gap_of_these_bands_eV": 1.65}, "ground_state": {"method": "r²SCAN", "program": "dft", "energy_above_hull_meV_per_atom": 44, "magnetic_order": "none"}, "notes_on_the_results": {"notes": ["The bands have a gap of 1.65 eV, against a gap of 1.65 eV without spin–orbit coupling. r²SCAN puts empty f bands too low and filled ones too high, so these results would be unreliable if the narrow f bands of La lay near a band edge, which this calculation doesn't tell.", "Within 0.3 eV of their top, the valence bands have maxima at the zone-boundary point k = (0.5, 0, 0) (one valley). Here k is in the reciprocal axes of the conventional cell. Valleys with a barrier of under 15 meV between them count as one.", "The undoped values hang on the gap, and the coefficient above all on the assumption that electrons and holes have the same relaxation time. At 900 K they hold only for a perfect crystal, since a real one's defects can outnumber so few carriers. At 900 K the coefficient can be tens of μV/K off, since the sums count no state over 18 kT from the Fermi level. At 300 and 600 K the gap is too wide for the sums to give them."]}, "run_times": {"this_property": ["r²SCAN+SOC single point with band energies, 3 runs (14 atoms, 48 k-points): from 22 s (bands at 35 k-points) to 67 s (bands at 160 k-points) on 16 vCPUs (Intel Xeon), summing to 1.9 min.", "BoltzTraP2, band interpolation and Boltzmann transport (14 atoms, 11 bands, 222 irreducible k-points): 4 s on 4 vCPUs (AMD EPYC).", "BoltzTraP2, band interpolation and search for valleys (14 atoms, 11 bands, 222 irreducible k-points): 3 s on 4 vCPUs (AMD EPYC).", "Together these used 32 vCPU-minutes."]}}